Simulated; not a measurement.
{"material": "amorphous SiO₂/largely crystalline HfO₂ with an oxide layer of 50% Sc and 50% Sr", "family": "dipole layers between amorphous silica and largely crystalline hafnia", "design": {"dopant": "Sr", "codopant": "Sc", "share": 50}, "added_cations_1e14_per_cm2": {"Sc": 3.63, "Sr": 3.63}, "method": "Learned potentials made this structure. NEP89 quenched the two films, and PET-MAD relaxed them, and then, with every mass set to 25 u, melted the middle of the stack at 5000 K, held it at 3200 K for 4.5 ps, cooled it to 1400 K in 9 ps and then to 100 K, and relaxed it. r²SCAN at 500 eV (PAW, Γ point, dipole correction) then relaxed it for up to 12 steps, towards 0.12 eV/Å. Atoms tagged 0 stayed where the potentials put them, and those tagged 2 moved as one body. The undoped stacks' and crystalline oxides' values were calculated beforehand in the DFT code, with the same PAW files. A threshold shift is the vacuum step of a blank, which is the same stack with a layer of HfO₂, less this stack's.", "check_against_measurements": "This method missed its check: for six elements, differences between mean shifts were 0.32 V off, where 0.25 was allowed and predicting no change gives 0.44. That supports a large change's direction, and not its size. The other quantities are unchecked. Measured with Sc alone, in other stacks: −0.05 V for a whole film of its oxide, with fixed charge taken out (Adachi et al., ECS Transactions 11(4), 157, 2007). Measured with Sr alone, in other stacks: the most negative of five caps of unknown dose (Kirsch et al., Applied Physics Letters, 2008), whose shifts were 0.25 to 0.6 V in size (Sivasubramani et al., VLSI Symposium 2007).", "limits": "There is no silicon channel, gate metal or fixed charge, and the layer was put at the interface by hand. The potentials have no explicit long-range electrostatics. PET-MAD's energies favour large dipoles more than r²SCAN's do, so it probably exaggerates differences between layers. The slab's free faces can set its gap. The melt's height is fixed by an assumed volume for each oxide, which the added thickness mostly repeats.", "note": "This is one small glass. Its step scatters from glass to glass by 0.6 to 1.2 V, depending on the layer, so only the mean of many is a prediction. A state's shares are as the DFT code divides it among the atoms, and another division would give other shares.", "zero_of_the_shifts": "The blank only adds HfO₂ to HfO₂, which should shift nothing, yet its vacuum step lies 0.26 ± 0.05 V from that of the stack with no layer, for an unknown cause. So the zero of these shifts is unsure by about that much, and those from the blank were mostly more negative than the measured ones.", "threshold_shift_of_all_cells_V": {"mean": -0.715, "standard_error": 0.079, "cells": 128, "mean_from_the_stack_with_no_layer": -0.45}, "r2SCAN": {"vacuum_step_hafnia_less_silica_eV": -0.12, "slab_gap_eV": 3.741, "highest_filled_state_shares": {"O": 0.92, "Si": 0.01, "Hf": 0.04, "Sr": 0.03, "Sc": 0.0}, "lowest_empty_state_shares": {"O": 0.43, "Si": 0.09, "Hf": 0.01, "Sr": 0.04, "Sc": 0.42}, "threshold_shift_V": -0.654, "largest_force_left_eV_per_angstrom": 0.044, "dopants": {"Sc": {"effective_coordination_number": 4.05, "oxygen_bond_angstrom": 2.026, "share_of_its_oxygens_on_Si": 0.43, "share_of_its_oxygens_on_Hf": 0.5}, "Sr": {"effective_coordination_number": 5.3, "oxygen_bond_angstrom": 2.503, "share_of_its_oxygens_on_Si": 0.44, "share_of_its_oxygens_on_Hf": 0.5}}, "Si_O_Si_bridges": 44, "oxygens_on_one_Si": 8, "O_O_bonds": 0}, "structure_from_the_learned_potentials": {"cell_angstrom": [10.5, 10.5, 29.0], "elements": "O O O O O O Si O O O O Si O Si O O O O O O Si Si O O O Si O O Si Si O O Si O O O Si Si O O O Si O Si O Si O O O O O Si Si Si O O Si Si O Si O Si O Si O O O Si O O O Si O O O Hf O O O Hf Hf Hf O O O Hf Hf O O O O O O O O O O O Hf O O Hf O Hf O Hf O O Hf Hf O O Hf O O Hf Hf Hf O O O O O Hf Hf Hf O O O O O O Hf O O O Hf Hf O O Hf Hf O O O O O O O Sr O O Sr Sc Sr O O Sr Sc Sc O Sc", "tags": "100011010110110101000100011010111101001101001011100110001101101100100010121122221211212212122221111112212112212121122112222121111212211211122212111111111111111111", "positions_angstrom": [[0.165, 5.438, 12.883], [0.661, 9.747, 8.428], [6.392, 0.08, 6.163], [7.056, 6.276, 8.053], [9.909, 3.171, 12.146], [6.46, 4.622, 9.887], [3.548, 4.322, 8.674], [8.42, 1.316, 12.571], [1.014, 5.761, 5.805], [1.341, 10.3, 11.039], [2.643, 8.341, 9.859], [2.032, 4.522, 6.104], [4.655, 7.076, 11.18], [6.557, 9.431, 10.223], [0.21, 8.219, 6.31], [8.576, 2.206, 9.788], [8.786, 9.761, 7.152], [3.375, 5.382, 9.831], [6.623, 9.384, 8.577], [3.448, 2.837, 9.322], [7.683, 5.137, 8.984], [3.869, 8.468, 10.946], [4.848, 4.446, 7.705], [6.923, 8.059, 6.227], [3.56, 4.6, 5.452], [10.381, 6.02, 9.811], [4.718, 4.582, 11.894], [0.083, 6.417, 8.216], [1.812, 9.737, 9.584], [8.781, 2.547, 8.177], [7.199, 8.319, 11.273], [2.456, 6.23, 12.196], [2.396, 10.407, 12.329], [1.617, 0.06, 13.671], [0.452, 0.403, 6.049], [10.139, 1.841, 14.503], [10.4, 6.648, 6.606], [6.131, 1.59, 6.73], [0.65, 4.672, 10.388], [8.521, 7.376, 13.524], [1.228, 3.154, 5.655], [0.671, 4.14, 11.961], [7.602, 1.926, 7.289], [0.953, 1.858, 6.616], [0.326, 7.171, 10.894], [5.069, 4.354, 6.098], [8.781, 5.778, 9.993], [4.986, 9.484, 10.48], [6.719, 2.937, 11.696], [2.431, 1.623, 7.225], [10.278, 2.245, 7.67], [9.195, 2.522, 13.472], [7.753, 1.747, 11.132], [3.51, 1.493, 8.418], [5.62, 2.829, 5.778], [5.017, 1.381, 7.884], [7.134, 7.372, 12.685], [6.351, 4.511, 11.487], [8.871, 6.285, 6.12], [3.71, 5.788, 11.329], [2.052, 3.506, 12.5], [7.275, 6.494, 6.461], [8.215, 3.628, 14.192], [0.914, 6.848, 12.419], [2.263, 4.556, 7.716], [8.531, 4.134, 8.045], [7.028, 0.401, 10.68], [10.399, 9.663, 6.982], [6.222, 5.468, 5.706], [3.064, 0.186, 9.227], [0.829, 7.939, 13.529], [7.186, 9.444, 7.042], [4.034, 6.383, 16.128], [3.87, 10.267, 23.536], [4.109, 9.108, 19.2], [8.991, 8.128, 19.377], [9.106, 2.62, 21.534], [7.366, 7.827, 23.49], [7.372, 10.27, 23.538], [5.617, 3.868, 23.118], [5.754, 2.613, 19.259], [7.369, 1.21, 22.013], [9.003, 1.349, 17.864], [7.369, 1.415, 19.931], [3.868, 2.574, 23.485], [0.181, 0.084, 17.976], [3.872, 6.454, 22.012], [9.119, 0.09, 21.724], [10.478, 5.735, 15.861], [3.867, 5.017, 23.544], [9.097, 9.326, 17.678], [2.112, 2.614, 21.533], [0.372, 5.014, 23.548], [9.114, 7.868, 21.533], [5.621, 0.091, 21.721], [4.14, 3.89, 18.967], [9.4, 4.202, 18.242], [7.378, 5.679, 15.925], [2.301, 2.79, 19.362], [7.403, 6.656, 19.927], [5.635, 0.982, 17.976], [5.622, 9.119, 23.11], [5.615, 2.618, 21.53], [3.628, 5.662, 17.981], [7.367, 5.019, 23.548], [8.962, 2.608, 19.416], [0.505, 10.264, 16.099], [0.362, 2.572, 23.489], [9.116, 3.869, 23.123], [5.668, 7.888, 19.457], [5.621, 5.338, 21.728], [3.851, 1.477, 19.849], [7.369, 6.457, 22.018], [3.734, 6.656, 19.807], [6.333, 8.922, 16.498], [2.123, 9.116, 23.111], [0.373, 6.451, 22.016], [7.352, 10.428, 17.407], [1.822, 4.413, 18.22], [2.128, 7.863, 21.526], [7.362, 2.576, 23.491], [3.876, 7.825, 23.484], [9.121, 5.342, 21.736], [1.983, 8.127, 19.443], [3.869, 1.205, 22.011], [0.234, 5.685, 17.806], [0.208, 9.268, 19.666], [7.155, 9.175, 19.247], [0.398, 1.799, 19.774], [0.378, 7.822, 23.483], [6.449, 3.529, 17.392], [2.121, 5.336, 21.726], [9.12, 9.121, 23.116], [4.933, 2.588, 14.417], [8.962, 6.725, 17.947], [0.37, 10.263, 23.542], [7.482, 5.265, 18.154], [3.724, 0.181, 17.941], [7.293, 3.944, 19.697], [2.117, 0.088, 21.722], [0.368, 1.204, 22.015], [2.118, 3.868, 23.118], [1.972, 6.94, 17.77], [5.622, 7.867, 21.526], [3.604, 0.995, 12.226], [7.005, 5.733, 12.276], [5.701, 6.406, 18.027], [2.184, 1.602, 17.777], [7.184, 0.98, 15.635], [5.382, 10.313, 14.388], [0.373, 6.695, 19.82], [5.975, 7.808, 13.741], [9.818, 9.863, 14.055], [8.975, 5.656, 14.628], [2.135, 8.381, 15.625], [2.012, 9.538, 18.037], [3.254, 8.987, 12.344], [1.822, 1.685, 15.343], [6.652, 2.882, 15.499], [5.899, 7.087, 15.813], [3.684, 10.352, 16.009], [3.918, 2.803, 12.766]]}, "structure_after_r2SCAN": {"cell_angstrom": [10.5, 10.5, 29.0], "elements": "O O O O O O Si O O O O Si O Si O O O O O O Si Si O O O Si O O Si Si O O Si O O O Si Si O O O Si O Si O Si O O O O O Si Si Si O O Si Si O Si O Si O Si O O O Si O O O Si O O O Hf O O O Hf Hf Hf O O O Hf Hf O O O O O O O O O O O Hf O O Hf O Hf O Hf O O Hf Hf O O Hf O O Hf Hf Hf O O O O O Hf Hf Hf O O O O O O Hf O O O Hf Hf O O Hf Hf O O O O O O O Sr O O Sr Sc Sr O O Sr Sc Sc O Sc", "tags": "100011010110110101000100011010111101001101001011100110001101101100100010121122221211212212122221111112212112212121122112222121111212211211122212111111111111111111", "positions_angstrom": [[0.085, 5.426, 12.756], [0.661, 9.747, 8.428], [6.392, 0.08, 6.163], [7.056, 6.276, 8.053], [9.8, 3.171, 12.051], [6.442, 4.629, 9.865], [3.548, 4.322, 8.674], [8.358, 1.296, 12.505], [1.014, 5.761, 5.805], [1.264, 10.265, 10.96], [2.651, 8.328, 9.805], [2.032, 4.522, 6.104], [4.624, 7.072, 11.157], [6.512, 9.432, 10.2], [0.21, 8.219, 6.31], [8.558, 2.185, 9.763], [8.786, 9.761, 7.152], [3.358, 5.385, 9.819], [6.623, 9.384, 8.577], [3.448, 2.837, 9.322], [7.683, 5.137, 8.984], [3.833, 8.46, 10.936], [4.848, 4.446, 7.705], [6.923, 8.059, 6.227], [3.56, 4.6, 5.452], [10.368, 6.001, 9.782], [4.684, 4.589, 11.868], [0.083, 6.417, 8.216], [1.817, 9.716, 9.548], [8.781, 2.547, 8.177], [7.176, 8.296, 11.176], [2.416, 6.214, 12.185], [2.281, 10.381, 12.261], [1.434, 0.073, 13.541], [0.452, 0.403, 6.049], [10.02, 1.925, 14.455], [10.4, 6.648, 6.606], [6.131, 1.59, 6.73], [0.613, 4.627, 10.299], [8.427, 7.447, 13.43], [1.228, 3.154, 5.655], [0.583, 4.111, 11.874], [7.602, 1.926, 7.289], [0.953, 1.858, 6.616], [0.343, 7.163, 10.815], [5.069, 4.354, 6.098], [8.768, 5.782, 9.992], [4.951, 9.486, 10.495], [6.638, 2.911, 11.621], [2.431, 1.623, 7.225], [10.278, 2.245, 7.67], [9.085, 2.535, 13.388], [7.699, 1.738, 11.081], [3.51, 1.493, 8.418], [5.62, 2.829, 5.778], [5.017, 1.381, 7.884], [7.057, 7.39, 12.591], [6.31, 4.5, 11.463], [8.871, 6.285, 6.12], [3.676, 5.795, 11.322], [1.955, 3.468, 12.409], [7.275, 6.494, 6.461], [8.031, 3.611, 14.012], [0.863, 6.83, 12.354], [2.263, 4.556, 7.716], [8.531, 4.134, 8.045], [6.961, 0.408, 10.632], [10.399, 9.663, 6.982], [6.222, 5.468, 5.706], [3.064, 0.186, 9.227], [0.708, 7.951, 13.411], [7.186, 9.444, 7.042], [3.793, 6.33, 15.82], [3.609, 10.251, 23.215], [3.876, 9.095, 18.93], [8.76, 8.114, 19.072], [8.845, 2.604, 21.214], [7.105, 7.811, 23.17], [7.111, 10.254, 23.218], [5.356, 3.852, 22.798], [5.503, 2.617, 18.97], [7.108, 1.194, 21.693], [8.762, 1.358, 17.56], [7.119, 1.387, 19.591], [3.606, 2.558, 23.165], [-0.05, 0.095, 17.723], [3.611, 6.438, 21.692], [8.858, 0.074, 21.404], [10.284, 5.682, 15.591], [3.606, 5.002, 23.223], [8.856, 9.332, 17.391], [1.851, 2.598, 21.213], [0.111, 4.998, 23.228], [8.853, 7.852, 21.212], [5.36, 0.075, 21.401], [3.884, 3.869, 18.648], [9.156, 4.203, 17.96], [7.149, 5.665, 15.681], [2.055, 2.789, 19.069], [7.159, 6.64, 19.604], [5.383, 1.007, 17.674], [5.361, 9.103, 22.79], [5.354, 2.602, 21.21], [3.376, 5.636, 17.676], [7.106, 5.003, 23.227], [8.71, 2.604, 19.11], [0.326, 10.266, 15.878], [0.101, 2.556, 23.168], [8.855, 3.853, 22.802], [5.433, 7.883, 19.137], [5.36, 5.322, 21.408], [3.602, 1.473, 19.547], [7.108, 6.442, 21.698], [3.488, 6.635, 19.49], [6.04, 8.907, 16.345], [1.862, 9.1, 22.79], [0.112, 6.436, 21.695], [7.12, 10.437, 17.212], [1.576, 4.393, 17.919], [1.867, 7.847, 21.206], [7.101, 2.56, 23.17], [3.615, 7.809, 23.163], [8.859, 5.326, 21.415], [1.752, 8.106, 19.142], [3.608, 1.189, 21.69], [0.003, 5.671, 17.53], [-0.033, 9.243, 19.376], [6.929, 9.168, 19.006], [0.143, 1.778, 19.462], [0.116, 7.806, 23.162], [6.23, 3.524, 17.134], [1.86, 5.32, 21.405], [8.859, 9.105, 22.795], [4.765, 2.564, 14.238], [8.735, 6.727, 17.626], [0.109, 10.247, 23.221], [7.259, 5.264, 17.886], [3.491, 0.184, 17.699], [7.047, 3.934, 19.423], [1.856, 0.072, 21.402], [0.107, 1.188, 21.695], [1.857, 3.852, 22.798], [1.735, 6.933, 17.465], [5.361, 7.851, 21.206], [3.503, 0.943, 12.126], [6.982, 5.722, 12.246], [5.45, 6.38, 17.725], [1.949, 1.596, 17.51], [7.007, 0.923, 15.386], [5.215, 10.279, 14.203], [0.12, 6.674, 19.509], [5.851, 7.823, 13.573], [9.626, 9.867, 13.928], [8.756, 5.648, 14.434], [1.979, 8.43, 15.419], [1.787, 9.549, 17.792], [3.16, 8.966, 12.313], [1.726, 1.748, 15.127], [6.487, 2.834, 15.295], [5.661, 7.059, 15.617], [3.475, 10.385, 15.763], [3.827, 2.769, 12.586]]}, "run_times": ["melt and quench of 2 cells with the learned potential PET-MAD, 64 runs (162 atoms): 1,805 to 4,701 s each on 4 vCPUs (AMD EPYC, Intel Xeon).", "r²SCAN relaxation, 128 runs (162 atoms): 118 to 1,779 s each on 16 vCPUs (AMD EPYC, Intel Xeon).", "HSE06 single point, 4 runs (162 atoms): 430 to 992 s each on 16 vCPUs (AMD EPYC, Intel Xeon)."]}